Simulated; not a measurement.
{"formula": "Cu3Au5", "space_group": "Cmmm", "property": "relaxed structure and formation energy", "method": {"name": "r²SCAN", "program": "our DFT code", "known_error": "On alloys and other crystals with few anions or none in our tests, it missed measured formation enthalpies by 0.05 eV per atom and volumes by 1.5% on average. Its competing phases and elements may have used any of our builds. Put on one zero, their energies agreed within 0.13 meV per atom in nine of ten, but about one magnetic run in fifty ended in another state."}, "notes": ["A learned potential took the relaxation's first steps, and DFT finished it. No distortion of lower symmetry was looked for, except any that an order of spins or orbitals brings, so the crystal may be unstable against one.", "The values with spin–orbit coupling rest on a further run, with no atom moved. All the others leave it out. In our tests on six compounds, our DFT code and VASP differed by 0.01 eV per atom on average in the coupling's effect on the formation energy.", "The hull is built from a list of measured and predicted phases of these elements, in the same method. Most of those were relaxed by a learned potential and then loosely by DFT, which in a few left the potential's cell as it was.", "In our tests the cohesive energies of 22 transition metals missed by 0.4 eV per atom on average, and a compound carries its elements' errors in proportion.", "The states at the Fermi level are averaged over about 0.1 eV.", "A label such as Cu1 counts that element's sites, in the structure's order.", "The formation energy is relative to fcc Cu and fcc Au."], "values": {"formation_energy_eV_per_atom": -0.034, "energy_above_hull_meV_per_atom": 15, "cohesive_energy_eV_per_atom": 3.63, "band_gap_eV": 0.0, "states_at_fermi_level_per_eV_per_atom": 0.28, "unenhanced_sommerfeld_coefficient_mJ_per_K2_per_mol_of_atoms": 0.66, "density_g_per_cm3": 15.87, "volume_Å3_per_atom": 15.37, "magnetic_order": "none", "formation_energy_with_spin_orbit_eV_per_atom": -0.046, "band_gap_with_spin_orbit_eV": 0.0, "states_at_fermi_level_with_spin_orbit_per_eV_per_atom": 0.29, "dimensions_of_bonding": 3, "is_polar": false, "nearest_neighbours_Å": {"Cu–Au": 2.63, "Au–Au": 2.78}, "neighbours": {"Cu1": "8 Au (4 at 2.63 and 4 at 2.78 Å) and 4 Cu at 2.90 Å [cuboctahedron]", "Cu2": "10 Au at 2.70 to 2.86 Å and 2 Cu at 2.90 Å [cuboctahedron]", "Au1": "8 Au (4 at 2.78 and 4 at 2.88 Å) and 4 Cu at 2.80 Å [cuboctahedron]", "Au2": "6 Cu (4 at 2.75 and 2 at 2.78 Å) and 6 Au (2 at 2.78 and 4 at 2.86 Å) [cuboctahedron]", "Au3": "6 Cu (2 at 2.63, 2 at 2.70 and 2 at 2.86 Å) and 6 Au (4 at 2.86 and 2 at 2.88 Å) [cuboctahedron]"}, "lowest_mixture_of_other_formulas": [{"formula": "Cu2Au3", "space_group": "I4/mmm", "share_of_atoms": 0.625, "formation_energy_eV_per_atom": -0.05, "structure_is_from": "Alexandria"}, {"formula": "CuAu2", "space_group": "I4/mmm", "share_of_atoms": 0.375, "formation_energy_eV_per_atom": -0.046, "structure_is_from": "Alexandria"}], "energy_above_that_mixture_meV_per_atom": 15}, "structure": {"cell": {"a": 7.566, "b": 8.133, "c": 3.997}, "sites": [["Cu", "2a", 0, 0, 0], ["Cu", "4j", 0, 0.2583, 0.5], ["Au", "2b", 0.5, 0, 0], ["Au", "4e", 0.25, 0.25, 0], ["Au", "4h", 0.2252, 0, 0.5]], "relaxed_in": "r²SCAN", "before_relaxation": {"source": "a calculated one from the Alexandria database", "space_group": "Cmmm", "cell": {"a": 7.856, "b": 8.18, "c": 3.981}, "sites": [["Cu", "2a", 0, 0, 0], ["Cu", "4j", 0, 0.2548, 0.5], ["Au", "2b", 0.5, 0, 0], ["Au", "4e", 0.25, 0.25, 0], ["Au", "4h", 0.2269, 0, 0.5]]}}, "notes_on_the_results": {"notes": ["Another structure of this formula, one from Alexandria in space group P4/mmm, lies 14 meV per atom below the crystal. That structure has a formation energy of −0.048 eV per atom and 15.3 Å³ per atom, and is listed with 8 atoms in its primitive cell. On its own mesh of k-points, that structure's gap is zero in r²SCAN.", "No lower state came from starting with parallel spins.", "Its electrons could fill whole bands, but these overlap the next by at least 1.57 eV."]}, "run_times": {"relaxation_and_ground_state": ["The learned potential PET-MAD, first guess at the structure, which DFT may not use (8 atoms): 12 s on 4 vCPUs (AMD EPYC).", "Our DFT code, r²SCAN single point, 5 runs (8 atoms): from 9 s (250 k-points, light settings) to 35 s (792 k-points) on 4 vCPUs (Intel Xeon), summing to 97 s.", "Our DFT code, r²SCAN relaxation (8 atoms, 300 k-points, 5 steps): 5 s on 16 vCPUs (AMD EPYC).", "Our DFT code, r²SCAN single point with band energies (8 atoms, 360 k-points, bands at 297 k-points): 9 s on 16 vCPUs (AMD EPYC).", "Our DFT code, r²SCAN single point with density of states (8 atoms, 192 k-points, 1,536-point k-mesh for the density of states): 11 s on 16 vCPUs (Intel Xeon).", "Our DFT code, r²SCAN+SOC single point with density of states (8 atoms, 192 k-points, 1,536-point k-mesh for the density of states): 85 s on 16 vCPUs (Intel Xeon).", "Together these used 37 vCPU-minutes."]}}